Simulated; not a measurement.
{"formula": "NaZn2AlTe4", "space_group": "I-42m", "property": "effective masses", "method": {"name": "r²SCAN+rVV10 without spin–orbit coupling or phonons, as the bare bands' conductivity masses, averaged over each edge's carriers at 300 K", "program": "The DFT code and BoltzTraP2 26.3.1", "known_error": "In our tests against HSE06 with spin–orbit coupling, r²SCAN's mean masses were 8% off for the electrons of 12 semiconductors and 13% off for the holes of nine, which were mostly too light."}, "notes": ["A carrier's mass is the harmonic mean over directions.", "The distance to the next band is the least at one k-point, among the states within 0.1 eV of the edge.", "Spin–orbit coupling on its heavy atoms can change the masses markedly.", "The remaining notes are on the crystal's structure and ground state.", "The gap in r²SCAN+rVV10 is typically 20 to 30% too narrow, by our tests.", "With spin–orbit coupling a gap in r²SCAN+rVV10 is usually too narrow, so it needn't be nearer the real one than the gap without."], "values": {"electron_mass_mₑ": 0.17, "electron_masses_by_direction_mₑ": {"in the ab plane": 0.16, "along c": 0.19}, "electron_density_of_states_mass_mₑ": 0.16, "effective_density_of_conduction_states_at_300_K_per_cm3": 1.7e+18, "conduction_bottom_at": "Γ", "distance_to_the_next_conduction_band_eV": 0.91, "hole_mass_mₑ": 0.75, "hole_masses_by_direction_mₑ": {"in the ab plane": 0.8, "along c": 0.67}, "hole_density_of_states_mass_mₑ": 0.95, "effective_density_of_valence_states_at_300_K_per_cm3": 2.3e+19, "valence_top_at": "Γ", "distance_to_the_next_valence_band_eV": 0.02}, "structure": {"cell": {"a": 6.404, "c": 12.001}, "sites": [["Na", "2a", 0, 0, 0], ["Zn", "4d", 0, 0.5, 0.25], ["Al", "2b", 0, 0, 0.5], ["Te", "8i", 0.2295, 0.2295, 0.3675]], "relaxed_in": "r²SCAN+rVV10", "starting_structure": "a calculated one from the Alexandria database"}, "ground_state": {"method": "r²SCAN+rVV10", "program": "dft", "energy_above_hull_meV_per_atom": 59, "magnetic_order": "none"}, "run_times": {"this_property": ["r²SCAN+rVV10 single point with band energies (8 atoms, 36 k-points, bands at 27 k-points): 17 s on 4 vCPUs (Intel Xeon).", "r²SCAN+rVV10 single point with band energies, 5 runs (8 atoms, 36 k-points): from 15 s (bands at 255 k-points) to 25 s (bands at 320 k-points) on 16 vCPUs (Intel Xeon), summing to 1.7 min.", "BoltzTraP2, band interpolation and Boltzmann transport (8 atoms, 4 bands, 653 irreducible k-points): 11 s on 4 vCPUs (Intel Xeon).", "Together these used 30 vCPU-minutes."]}}